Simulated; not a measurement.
{"formula": "SrSnOSe", "space_group": "Pnma", "property": "one free layer's structure and bands, and the energy to peel it off the crystal", "method": {"name": "r²SCAN+rVV10, with HSE06 for the gap that is marked so", "program": "dft", "known_error": "In our tests its exfoliation energies lay within the wide scatter of measurements for three crystals and 35% under the one measurement for a fourth, the gaps of 11 monolayers were on average a fifth narrower than tunnelling spectra give on a substrate (which itself narrows them), and the ionisation energies of three dichalcogenides were within 0.15 eV of the usual values on a substrate, so that with the narrow gaps their affinities came out 0.4 to 0.6 eV too large, while wide-gap BN's ionisation energy was 1.5 eV too small. Those tests were all without HSE06."}, "notes": ["Energies are for each Å² that the layer has in the crystal.", "Here k is in the reciprocal vectors of the layer's cell.", "The layer's other figures leave out spin–orbit coupling.", "The layer was relaxed with about 14 Å of vacuum between its images, keeping its symmetry, and wasn't tested for distortions or unstable vibrations. Its cell is converged to about 0.3% by its stress, with any steps made between relaxations in fixed cells.", "The space group and the ground state are the bulk crystal's, as are the sizes of the errors in the later notes, though their warnings about the method hold for the layer too.", "The remaining notes are on the crystal's structure and ground state.", "The gap in r²SCAN+rVV10 is typically 20 to 30% too narrow, by our tests."], "caution": "Some of these results are doubtful; see the notes after them.", "structure": {"free_layer": {"layer_group_in_its_standard_setting": "p2_1/m11", "cell": {"a": 3.954, "b": 6.969, "gamma": 90.0}, "columns": ["element", "x", "y", "height_Å"], "atoms": [["Sr", 0.25, 0.7975, -0.644], ["Sr", 0.75, 0.2025, 0.644], ["Sn", 0.75, 0.1602, -2.875], ["Sn", 0.25, 0.8398, 2.875], ["O", 0.75, 0.9724, -1.306], ["O", 0.25, 0.0276, 1.306], ["Se", 0.25, 0.3755, -1.685], ["Se", 0.75, 0.6245, 1.685]], "relaxed_in": "r²SCAN+rVV10"}, "bulk_crystal": {"cell": {"a": 7.417, "b": 3.99, "c": 12.97}, "sites": [["Sr", "4c", 0.1883, 0.25, 0.0623], ["Sn", "4c", 0.1815, 0.25, 0.7917], ["O", "4c", 0.4944, 0.25, 0.5951], ["Se", "4c", 0.123, 0.25, 0.3866]], "relaxed_in": "r²SCAN+rVV10", "starting_structure": "a calculated one from the Open Quantum Materials Database"}}, "values": {"exfoliation_energy_meV_per_Å2": 22.1, "exfoliation_energy_meV_per_atom": 82, "exfoliation_energy_without_relaxing_the_layer_meV_per_Å2": 29.1, "layer_band_gap_eV": 2.43, "layer_gap_is_direct": false, "layer_least_direct_gap_eV": 2.77, "layer_valence_top_at": "Γ", "layer_conduction_bottom_at": "a point near k = (0.39, 0.5)", "layer_band_gap_hse06_eV": 2.85, "layer_band_gap_with_spin_orbit_eV": 2.4, "layer_ionisation_energy_eV": 5.3, "layer_electron_affinity_eV": 2.87, "layer_magnetic_order": "none", "layer_thickness_between_outermost_nuclei_Å": 5.75, "layer_strain_when_freed_percent": {"least": -6.0, "greatest": -0.9}, "layer_spacing_in_the_crystal_Å": 6.48, "shortest_contact_between_layers_Å": 3.45}, "ground_state": {"method": "r²SCAN+rVV10", "program": "dft", "energy_above_hull_meV_per_atom": 116, "magnetic_order": "none"}, "notes_on_the_results": {"notes": ["Where the edges lie is less sure than the gap, since other valleys may come close.", "In HSE06, by the DFT code, at the same positions and without spin–orbit coupling, the layer's gap is 2.85 eV, indirect by 0.31 eV. The crystal's gap in HSE06 is 2.04 eV.", "In the DFT code's r²SCAN+rVV10, the layer's gap is 2.40 eV with spin–orbit coupling and 2.43 eV without.", "The shortest contact between the crystal's layers is Sn–O, which may be partly a chemical bond, unlike those in the van der Waals crystals of our tests."]}, "run_times": {"this_property": ["r²SCAN+rVV10 single point, 9 runs: from 11 s (8 atoms, 15 k-points, cell with vacuum) to 31 s (16 atoms, 54 k-points) on 4 vCPUs (AMD EPYC), summing to 3.3 min.", "r²SCAN+rVV10 relaxation in a fixed cell, 4 runs (8 atoms, 18 k-points, cell with vacuum): from 8 s (5 steps) to 20 s (6 steps) on 16 vCPUs (AMD EPYC), summing to 48 s.", "r²SCAN+rVV10 relaxation in a fixed cell, 3 runs (8 atoms, 18 k-points, cell with vacuum): from 19 s (4 steps) to 23 s (5 steps) on 4 vCPUs (AMD EPYC), summing to 64 s.", "r²SCAN+rVV10 single point with band energies, 4 runs (8 atoms): from 12 s (18 k-points, bands at 55 k-points) to 15 s (24 k-points, bands at 54 k-points, cell with vacuum) on 16 vCPUs (AMD EPYC), summing to 54 s.", "r²SCAN+rVV10 single point with band energies (8 atoms, 24 k-points, bands at 10 k-points, cell with vacuum): 21 s on 4 vCPUs (AMD EPYC).", "HSE06 single point with band energies, 2 runs: 26 s (8 atoms, 18 k-points, bands at 6 k-points, cell with vacuum) and 28 s (16 atoms, 30 k-points, bands at 3 k-points) on 16 vCPUs (AMD EPYC).", "r²SCAN+rVV10+SOC single point with band energies (8 atoms, 15 k-points, bands at 15 k-points, cell with vacuum): 16 s on 16 vCPUs (AMD EPYC).", "Together these used 65 vCPU-minutes."]}}